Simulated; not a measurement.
{"formula": "La2AgCuO2S2", "space_group": "P-4m2", "property": "large polarons", "method": {"name": "r²SCAN, by Fröhlich's model and Feynman's solution of it, from the band masses, the Born charges and the vibrations at Γ", "program": "dft", "known_error": "In our tests on six simple semiconductors and halides, the electrons' coupling lay within 20% of the value that follows from measurements in five (listed by Devreese, arXiv:cond-mat/0004497) and was half of it in CuCl (whose measured phonon we took from memory), and holes, edges of d or f bands and compounds of Pb, Bi or Po weren't tested."}, "notes": ["Masses are in electron masses, at the polar phonons' energy from each band edge, and α is the Fröhlich coupling. The model leaves out short-range forces, which can trap a carrier whatever its α.", "The remaining notes are on the crystal's structure and ground state.", "r²SCAN binds monovalent Cu in oxides too weakly against divalent Cu and the metal, by about 0.1 eV for each Cu atom in our test against measurement. So it makes Cu₂O unstable against CuO and Cu, though the real one is stable.", "r²SCAN puts Cu's and Ag's filled d levels too high, so such a compound's gap is typically 0.6 to 1.1 eV too narrow, and can close."], "caution": "Some of these results are doubtful; see the notes after them.", "values": {"electron_frohlich_coupling": null, "electron_polaron_binding_meV": null, "electron_polaron_mass_m_e": null, "hole_frohlich_coupling": null, "hole_polaron_binding_meV": null, "hole_polaron_mass_m_e": null, "mean_longitudinal_polar_phonon_meV": null}, "structure": {"cell": {"a": 4.03, "c": 8.827}, "sites": [["Ag", "1a", 0, 0, 0], ["La", "2g", 0, 0.5, 0.3586], ["Cu", "1b", 0.5, 0.5, 0], ["O", "1c", 0.5, 0.5, 0.5], ["O", "1d", 0, 0, 0.5], ["S", "2g", 0, 0.5, 0.8224]], "relaxed_in": "r²SCAN", "starting_structure": "a calculated one from the Open Quantum Materials Database"}, "ground_state": {"method": "r²SCAN", "program": "dft", "energy_above_hull_meV_per_atom": 33, "magnetic_order": "none"}, "notes_on_the_results": {"notes": ["A vibration at Γ is imaginary, at 60i cm⁻¹, so the crystal would distort. That vibration's kinetic energy is 39% S, 27% Cu and 23% Ag.", "ε∞ is 6.39. What follows is for the undistorted crystal, and leaves out any vibration that stays imaginary with the long wave's own field. By the others, 1/ε∞ − 1/ε₀, as a mean over directions, is 0.140. The longitudinal polar modes that screen most lie between 4 and 64 meV. One mean stands for them only roughly. Of all this, only ε∞ counts as a value.", "Electrons, at Γ: the conductivity mass is 0.39, and α uses ⟨√m⟩² = 0.39. Summed over the polar modes, α is 2.21, and with a mean phonon of 26 meV the length √(ħ/2mω) is 19.2 Å. The polaron is bound by 59.8 meV, and its mass is 0.60. None of these numbers for the electrons counts as a value, since the crystal would distort.", "Holes, at Γ: the conductivity mass is 0.98, and α uses ⟨√m⟩² = 1.1, over 2 bands. Summed over the polar modes, α is 3.67, and with a mean phonon of 26 meV the length √(ħ/2mω) is 11.7 Å. The polaron is bound by 101 meV, and its mass is 2.5. The bands' mixing, which is left out, would make the polaron heavier. By direction and band, the masses run from about 0.39 to 2.4 or more, so one mass stands for them only roughly. None of these numbers for the holes counts as a value, since the crystal would distort."]}, "run_times": {"this_property": ["r²SCAN DFPT Γ-point phonons, permittivity and Born charges with their ground state (8 atoms, 100 k-points, further k-points of its own for the field's response): 30 s on 16 vCPUs (AMD EPYC).", "r²SCAN single point with band energies (8 atoms, 64 k-points, bands at 49 k-points): 14 s on 4 vCPUs (Intel Xeon).", "Together these used 8.9 vCPU-minutes."]}}